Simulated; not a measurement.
{"formula": "Cr7C3", "space_group": "Pnma", "property": "magnetocrystalline anisotropy and orbital moments", "method": {"name": "r²SCAN with spin–orbit coupling, in the projected form, by second variation, summed by tetrahedra, without the spins' canting", "program": "dft", "known_error": "On 20 ferromagnetic metals in our tests, given their measured structures and orders, it had the measured easy direction for 16 and the anisotropy constant within a factor of two for 10, but another order can reverse its sign. r²SCAN has no unique form for spins that can tilt. On 60 random magnets with small cells, in the DFT code but with smearing, older PAW data and coarser k-meshes, the spin–orbit part in its multicollinear form, which we trust less, differed from the projected form's by a median of 21%, and had the other sign for 6."}, "notes": ["The anisotropy is for 0 K, and includes the dipolar energy. We haven't tested the orbital moments against measurements.", "The remaining notes are on the crystal's structure and ground state.", "r²SCAN puts the magnetic metals Cr, Fe and Co too low in energy beside many of their compounds, so one that has been made can seem unstable, most of all where that element is among its competing phases.", "r²SCAN can give a metal moments that are too large, or that the real one lacks, and can choose the wrong order."], "caution": "The crystal's structure or ground state is in some doubt; see the notes after the results.", "structure": {"cell": {"a": 4.514, "b": 6.964, "c": 11.966}, "sites": [["Cr", "4c", 0.0522, 0.25, 0.1233], ["Cr", "4c", 0.2567, 0.25, 0.7029], ["Cr", "4c", 0.2678, 0.25, 0.9159], ["Cr", "8d", 0.0534, 0.0649, 0.3107], ["Cr", "8d", 0.251, 0.0646, 0.5189], ["C", "4c", 0.465, 0.25, 0.0629], ["C", "8d", 0.0374, 0.0328, 0.8476]], "relaxed_in": "r²SCAN", "starting_structure": "a measured one from the Crystallography Open Database"}, "values": {"anisotropy_constant_MJ_per_m3": 0.086, "anisotropy_energy_meV_per_magnetic_atom": 0.0085, "easy_axis": "a", "hard_axis": "[0 −0.63 1]", "direction_is_clear_of_the_k_point_error": true, "orbital_moments_μB": {"spins along a": {"Cr1": -0.002, "Cr2": -0.006, "Cr4": -0.004, "Cr5": -0.005}, "spins along [0 1 0.21]": {"Cr1": -0.003, "Cr2": -0.006, "Cr4": -0.007, "Cr5": -0.003}}}, "ground_state": {"method": "r²SCAN", "program": "dft", "energy_above_hull_meV_per_atom": 76, "magnetic_order": "antiferromagnetic"}, "notes_on_the_results": {"notes": ["In the calculated order, spins are opposed in half of the Cr5–Cr5 pairs at 2.46 Å and in half at 2.48 Å. An element's sites are numbered as they come in the structure. The real crystal's pattern can be another.", "Spin–orbit coupling is added to the collinear state by second variation. In r²SCAN the spin moments within atomic spheres are Cr1 ±0.96; Cr2 ±1.01; Cr4 ±1.37 and ±1.03; Cr5 ±0.84 and ±0.76 μB.", "The easiest direction is a. Spins along [0 1 0.21] cost 0.0085 meV per magnetic atom more, and along [0 −0.63 1], the hardest, 0.0125. The barrier between the first two is K = 0.086 MJ/m³, to within about 0.007 from the k-points and how they are summed. The order has less symmetry than the crystal, and these directions are for one of its domains.", "In meV per magnetic atom, the energy along [0 1 0.21] less that along a is made of +0.0118 from spin–orbit coupling in second variation with smearing, −0.0014 from removing the smearing and −0.0019 from the dipolar fields between the atoms (without a sample's shape). Half the change in each element's spin–orbit energy is Cr +0.0118, C +0.0001. That splits what two elements cause together equally between them, and would add up to the first part if second order were exact.", "Orbital moments are means over a site's atoms, projected on orthogonalised (Löwdin) atomic orbitals, in second variation, and positive where parallel to the atom's spin.", "The dipolar part is summed over the spin density of the run without spin–orbit coupling. It leaves out each atom's field on itself, taking an atom to be all the points that lie nearest to it. With touching spheres as the atoms, it would be −0.0017 meV per magnetic atom, in place of −0.0019.", "In its projected form, r²SCAN sees the spin density only along the direction that is being tested, so a tilt of the spins away from that direction has no exchange field. Symmetry lets the spins cant when they lie along some of these directions. The projected form leaves out the energy of that canting, which can exceed the whole anisotropy, and reverse its sign.", "The finest k-mesh has 560 points. The directions' energies are summed on it by tetrahedra, which have no smearing but converge more slowly with the k-mesh. The density, the spin and orbital moments and the elements' shares have a Gaussian smearing of 0.1 eV. The PAW data and the cutoff, of 528 eV, are the defaults of the DFT code.", "The remaining notes are on the crystal's structure and ground state.", "In its magnetic order, a distortion shifts atoms by up to 0.02 Å, which is averaged out in the structure that is given."]}, "run_times": {"this_property": ["r²SCAN single point (80 atoms, 70 k-points, spin-polarised): 2.1 min on 60 vCPUs (Intel Xeon).", "NumPy and SciPy, dipolar sum over the spin density: 35 s on 60 vCPUs (Intel Xeon).", "r²SCAN single point with force-theorem magnetic anisotropy, continued from the converged state, 2 runs (80 atoms, 70 k-points, spin-polarised): 4.8 min and 25 min (560-point k-mesh for the non-self-consistent bands) on 60 vCPUs (Intel Xeon).", "Together these used 33 vCPU-hours."]}}